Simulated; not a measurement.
{"formula": "K2WBr6", "space_group": "I4/m", "property": "altermagnetism and spin splitting", "method": {"name": "r²SCAN+U+rVV10 (U = 3 eV on W)", "program": "dft", "known_error": "Its classing of a given order agreed with a second analysis for all 137 antiferromagnets in our tests, so it is as sure as the calculated order and structure."}, "notes": ["The values leave out spin–orbit coupling.", "The remaining notes are on the crystal's structure and ground state.", "The magnetic orders were compared without spin–orbit coupling, which is strong on W, and can change which is lowest.", "r²SCAN+U+rVV10 can choose the wrong magnetic order, or give one to a crystal that really has none."], "caution": "The crystal's structure or ground state is in some doubt; see the notes after the results.", "values": {"is_altermagnet": false, "largest_spin_moment_within_a_sphere_μB": 1.4}, "structure": {"cell": {"a": 7.025, "c": 11.175}, "sites": [["K", "4d", 0, 0.5, 0.25], ["W", "2a", 0, 0, 0], ["Br", "4e", 0, 0, 0.2329], ["Br", "8h", 0.1928, 0.3047, 0]], "relaxed_in": "r²SCAN+U+rVV10 (U = 3 eV on W)", "starting_structure": "a calculated one, made by putting other elements into a structure from the Materials Project or the Crystallography Open Database and relaxing it with the learned potential PET-OMat"}, "ground_state": {"method": "r²SCAN+U+rVV10", "program": "dft", "energy_above_hull_meV_per_atom": 0, "magnetic_order": "antiferromagnetic"}, "notes_on_the_results": {"notes": ["In the calculated order, spins are parallel out to 7.02 Å, and opposed in all of the W–W pairs at 7.48 Å and in none at 9.93 Å. The real crystal's pattern can be another.", "It isn't an altermagnet, since a translation takes one spin's atoms to the other's, which makes the two spins' bands the same at every k-point. None of the orders that were searched is one.", "The remaining notes are on the crystal's structure and ground state.", "The gap in r²SCAN+U+rVV10 may be too narrow, but a U on Mo or W can also open a gap in a crystal that is really a metal."]}}